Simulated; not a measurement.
{"formula": "Ca3Ni2Sn3", "space_group": "Cmcm", "property": "relaxed structure and formation energy", "method": {"name": "r²SCAN", "program": "dft", "known_error": "On alloys and other crystals with few anions or none in our tests, it missed measured formation enthalpies by 0.05 eV per atom and volumes by 1.5% on average. Its competing phases and elements may have used any of our builds. Put on one zero, their energies agreed within 0.13 meV per atom in nine of ten, but about one magnetic run in fifty ended in another state."}, "notes": ["A learned potential took the relaxation's first steps, and DFT finished it. No distortion of lower symmetry was looked for, except any that an order of spins or orbitals brings, so the crystal may be unstable against one.", "The values with spin–orbit coupling rest on a further run, with no atom moved. All the others leave it out.", "The hull is built from a list of measured and predicted phases of these elements, in the same method. Most of those were relaxed by a learned potential and then loosely by DFT, which in a few left the potential's cell as it was.", "In our tests the cohesive energies of 22 transition metals missed by 0.4 eV per atom on average, and a compound carries its elements' errors in proportion.", "The states at the Fermi level are averaged over about 0.1 eV.", "A label such as Ca1 counts that element's sites, in the structure's order.", "The formation energy is relative to fcc Ca, ferromagnetic fcc Ni and grey Sn.", "Our list of phases has no other structure of this formula, so none was compared.", "r²SCAN puts grey tin, the reference for Sn, about 0.1 eV per atom too far below white tin, the metal (against the real difference in Mehl et al., arXiv:2010.07168). So a metal's formation energy can be about 0.1 eV too high for each Sn atom, as our fit to measured intermetallics also finds, with a wide scatter. That changes its energy above the hull only where elemental Sn is a competing phase."], "values": {"formation_energy_eV_per_atom": -0.556, "energy_above_hull_meV_per_atom": 8, "cohesive_energy_eV_per_atom": 3.72, "band_gap_eV": 0.0, "states_at_fermi_level_per_eV_per_atom": 0.68, "unenhanced_sommerfeld_coefficient_mJ_per_K2_per_mol_of_atoms": 1.6, "density_g_per_cm3": 5.3, "volume_Å3_per_atom": 23.25, "magnetic_order": "none", "formation_energy_with_spin_orbit_eV_per_atom": -0.557, "band_gap_with_spin_orbit_eV": 0.0, "states_at_fermi_level_with_spin_orbit_per_eV_per_atom": 0.68, "dimensions_of_bonding": 3, "is_polar": false, "nearest_neighbours_Å": {"Ni–Sn": 2.56, "Ca–Sn": 3.14, "Ca–Ni": 3.18}, "neighbours": {"Ca1": "5 Sn (2 at 3.14, 2 at 3.19 and 1 at 3.31 Å), 4 Ni at 3.29 Å and 6 Ca (2 at 3.81 and 4 at 3.85 Å)", "Ca2": "4 Ni (1 at 3.18, 2 at 3.24 and 1 at 3.52 Å), 7 Sn at 3.23 to 3.43 Å and 4 Ca (1 at 3.73, 1 at 3.81 and 2 at 3.85 Å)", "Ni": "4 Sn (2 at 2.56, 1 at 2.62 and 1 at 2.65 Å) and 6 Ca at 3.18 to 3.52 Å", "Sn1": "2 Ni at 2.62 Å (118° apart) and 7 Ca (2 at 3.14, 4 at 3.23 and 1 at 3.31 Å)", "Sn2": "3 Ni (2 at 2.56 and 1 at 2.65 Å), 6 Ca at 3.19 to 3.43 Å and 1 Sn at 3.27 Å"}, "shortest_distances_of_other_pairs_Å": {"Ni–Ni": 3.86}, "lowest_mixture_of_other_formulas": [{"formula": "Ca2NiSn2", "space_group": "C2/m", "share_of_atoms": 0.938, "formation_energy_eV_per_atom": -0.602, "structure_is_from": "OQMD"}, {"formula": "Ni", "share_of_atoms": 0.062}], "energy_above_that_mixture_meV_per_atom": 8}, "structure": {"cell": {"a": 4.482, "b": 11.014, "c": 15.076}, "sites": [["Ca", "4c", 0, 0.1356, 0.25], ["Ca", "8f", 0, 0.4245, 0.1106], ["Ni", "8f", 0, 0.2871, 0.6004], ["Sn", "4c", 0, 0.8349, 0.25], ["Sn", "8f", 0, 0.1388, 0.0382]], "relaxed_in": "r²SCAN", "before_relaxation": {"source": "a calculated one from the Alexandria database", "space_group": "Cmcm", "cell": {"a": 4.52, "b": 11.028, "c": 15.219}, "sites": [["Ca", "4c", 0, 0.1359, 0.25], ["Ca", "8f", 0, 0.4258, 0.1112], ["Ni", "8f", 0, 0.2875, 0.6017], ["Sn", "4c", 0, 0.8359, 0.25], ["Sn", "8f", 0, 0.1392, 0.0377]]}}, "notes_on_the_results": {"notes": ["The relaxed crystal is itself among the listed phases, one from Alexandria.", "No lower state came from starting with parallel or opposed spins."]}, "run_times": {"relaxation_and_ground_state": ["The learned potential PET-OMat, first guess at the structure, which DFT may not use (16 atoms): 10 s on 4 vCPUs (Intel Xeon).", "r²SCAN single point, 2 runs (16 atoms): 22 s (96 k-points, light settings) and 32 s (30 k-points, spin-polarised) on 4 vCPUs (AMD EPYC).", "r²SCAN single point, 9 runs: from 14 s (16 atoms, 96 k-points, spin-polarised, light settings) to 31 s (32 atoms, 48 k-points, spin-polarised, light settings) on 16 vCPUs (AMD EPYC), summing to 3.2 min.", "r²SCAN relaxation (16 atoms, 120 k-points, 5 steps): 20 s on 16 vCPUs (AMD EPYC).", "r²SCAN single point with band energies (16 atoms, 180 k-points, bands at 150 k-points): 34 s on 16 vCPUs (AMD EPYC).", "r²SCAN single point with density of states (16 atoms, 54 k-points, 432-point k-mesh for the density of states): 27 s on 16 vCPUs (AMD EPYC).", "r²SCAN+SOC single point with density of states (16 atoms, 54 k-points, 432-point k-mesh for the density of states): 75 s on 16 vCPUs (AMD EPYC).", "Together these used 98 vCPU-minutes."]}}